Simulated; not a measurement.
{"formula": "SrSnOTe", "space_group": "Pnma", "property": "electric field gradients and quadrupole couplings", "method": {"name": "r²SCAN+rVV10", "program": "dft", "known_error": "In our tests on 74 crystals, 83 quadrupole couplings of various elements lay typically 10% from the measured ones, and within 25% four times in five, though small ones can be far off."}, "notes": ["The gradients are for atoms at rest. Vzz is the tensor's principal value of largest size. A coupling is the size of eQVzz/h, for the isotope's tabulated quadrupole moment Q (Stone, IAEA, INDC(NDS)-0833, 2021).", "Spin–orbit coupling is left out, which can move the gradients at and beside Sn and Te. In our tests it moved some heavy elements' by next to nothing, and Bi's in Bi₂Se₃ by over half.", "The remaining notes are on the crystal's structure and ground state.", "The gap in r²SCAN+rVV10 is typically 20 to 30% too narrow, by our tests."], "caution": "The crystal's structure or ground state is in some doubt; see the notes after the results.", "values": {"sites": {"Sr": {"Vzz_1e21_V_per_m2": 5.97, "asymmetry": 0.74, "isotope": "87Sr", "quadrupole_coupling_size_MHz": 44.0, "highest_NQR_line_MHz": 7.0}, "Sn": {"Vzz_1e21_V_per_m2": -26.5, "asymmetry": 0.04}, "O": {"Vzz_1e21_V_per_m2": 6.5, "asymmetry": 0.11, "Vzz_axis": "towards a neighbouring Sn", "isotope": "17O", "quadrupole_coupling_size_MHz": 4.03, "highest_NQR_line_MHz": 1.2}, "Te": {"Vzz_1e21_V_per_m2": -15.8, "asymmetry": 0.28}}}, "structure": {"cell": {"a": 8.511, "b": 4.299, "c": 11.291}, "sites": [["Sr", "4c", 0.1631, 0.25, 0.0574], ["Sn", "4c", 0.0646, 0.25, 0.7301], ["O", "4c", 0.4727, 0.25, 0.6046], ["Te", "4c", 0.1603, 0.25, 0.3573]], "relaxed_in": "r²SCAN+rVV10", "starting_structure": "a calculated one from the Open Quantum Materials Database"}, "ground_state": {"method": "r²SCAN+rVV10", "program": "dft", "energy_above_hull_meV_per_atom": 57, "magnetic_order": "none"}, "notes_on_the_results": {"notes": ["Among the atoms of O, Vzz lies along 2 different directions.", "By Löwdin's projections, O's p orbital along the axis of Vzz holds 1.55 electrons, and the two across it 1.73 each on average. These counts move charge from anions to cations, so they compare only between sites with like neighbours, and to about 0.03 electron. In our tests an imbalance of under 0.2 electron followed the gradient poorly.", "The remaining notes are on the crystal's structure and ground state.", "The crystal's relaxation moved far from the starting structure."]}, "run_times": {"this_property": ["r²SCAN+rVV10 single point with electric field gradients (16 atoms, 108 k-points): 13 s on 16 vCPUs (AMD EPYC).", "r²SCAN+rVV10 single point (16 atoms, 108 k-points): 17 s on 16 vCPUs (AMD EPYC).", "Together these used 8.0 vCPU-minutes."]}}